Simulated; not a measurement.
{"formula": "BaYCuTe3", "space_group": "Cmcm", "property": "point defect", "of": {"defect": "Mg on Cu's site"}, "method": {"name": "r²SCAN+rVV10 supercell at one k-point, searched from several starting structures in PBEsol, corrected for its size, and set against HSE06's band edges", "program": "VASP 6.6.1, with our DFT code for the band edges and the permittivity, and pydefect 0.10.1 for the correction"}, "notes": ["Charges from +1 to −1 were calculated, in a supercell of 48 atoms whose images lie 9.9 Å apart. There, at one mean-value k-point, away from Γ, VASP relaxed ten defect structures with PBEsol, and then, with r²SCAN+rVV10, the best at each charge that the defect held. A relaxation stops, often at its first step in the second functional, once it is predicted to gain under 4 meV more in the first or 8 meV in the second, and that gain is counted. One that runs out of steps may have up to 50 meV left. The size correction (after Kumagai and Oba) uses a static permittivity of 13.5 to 17.6 by axis.", "Only the nearest neighbours are listed, so longer bonds may be left out.", "The remaining notes are on the crystal's structure and ground state.", "r²SCAN+rVV10 puts Cu's and Ag's filled d levels too high, so such a compound's gap is typically 0.6 to 1.1 eV too narrow, and can close.", "With spin–orbit coupling a gap in r²SCAN+rVV10 is usually too narrow, so it needn't be nearer the real one than the gap without."], "caution": "Some of these results are doubtful; see the notes after them.", "structure": {"cell": {"a": 4.41, "b": 14.79, "c": 11.355}, "sites": [["Ba", "4c", 0, 0.2507, 0.25], ["Y", "4a", 0, 0, 0], ["Cu", "4c", 0, 0.5334, 0.25], ["Te", "4c", 0, 0.9306, 0.25], ["Te", "8f", 0, 0.3625, 0.5613]], "relaxed_in": "r²SCAN+rVV10", "starting_structure": "a measured one from the Crystallography Open Database"}, "values": {"host_band_gap_eV": 1.16, "stable_charges": [1, 0], "transition_levels": [{"charges": "+1/0", "above_valence_band_eV": 1.13, "below_conduction_band_eV": 0.03, "kind": "shallow donor"}], "formation_energy_with_fermi_level_at_valence_band_top_eV": {"+1": -0.19, "0": 0.94}, "formation_energy_with_fermi_level_in_mid_gap_eV": 0.39, "growth_for_these_energies": {"favours_the_defect": "most", "chemical_potentials_from_elements_at_0_K_eV": {"Mg": -1.47, "Cu": 0.0}, "in_equilibrium_with": ["elemental Cu", "solid BaY₂Te₄ from the Materials Project", "solid MgTe from the Materials Project", "solid Ba₂MgTe₃ from Alexandria"]}}, "ground_state": {"method": "r²SCAN+rVV10", "program": "our DFT code", "energy_above_hull_meV_per_atom": 0, "magnetic_order": "none"}, "notes_on_the_results": {"notes": ["Aligned by the mean electrostatic potential, HSE06's valence-band top lies 0.36 eV below r²SCAN+rVV10's, and its conduction-band bottom 0.06 eV above r²SCAN+rVV10's, whose gap is 0.74 eV with the supercell's settings. These values leave out spin–orbit coupling, which narrows the ground state's gap by 0.19 eV. Unless it is said below, a deep level stays put while those edges move, so its depth changes by that edge's shift.", "The level (+1/0) is shallow: no deeper state of its electron was found by a search that began in PBEsol, and a hydrogen-like model with a calculated band mass of 0.51 free-electron masses binds it by roughly 0.029 eV.", "At a charge of +1, it has 4 Te at 2.72 Å, where Cu had 4 Te at 2.64 to 2.68 Å.", "At a charge of −1 the extra electrons spread widely from each of the search's usual starting structures that settled in PBEsol, whose conduction band lies too low. So four distorted starting structures were relaxed again at a k-point where that band lies 0.51 eV higher. None gave a settled structure with those electrons localised in the gap. A DX centre isn't ruled out.", "With the Fermi level less than 0.19 eV above the valence-band top its energy is below zero, so it would form until it had pushed the Fermi level back."], "on_the_method": {"known_error": "Twenty donors' levels were 0.15 eV from measured ones on average, but the seven deeper than 0.1 eV were 0.4 off and the worst 1.4; formation energies were 0.5 eV off for Schottky and Frenkel pairs, nearly all in halides, and a like calculation of neutral oxygen vacancies was 0.8 eV off."}}, "run_times": {"this_property": ["Our DFT code, r²SCAN single point, 2 runs (12 atoms): 10 s (24 k-points) and 18 s (120 k-points) on 4 vCPUs (AMD EPYC).", "Our DFT code, r²SCAN single point with band energies (12 atoms, 80 k-points, bands at 82 k-points): 15 s on 16 vCPUs (AMD EPYC).", "Our DFT code, r²SCAN single point with band energies (12 atoms, 80 k-points, bands at 17 k-points): 11 s on 4 vCPUs (AMD EPYC).", "Our DFT code, HSE06 single point with band energies (12 atoms, 48 k-points, bands at 1 k-point): 3.0 min on 16 vCPUs (AMD EPYC).", "Our DFT code, HSE06 single point (12 atoms, 48 k-points): 2.6 min on 16 vCPUs (AMD EPYC).", "Our DFT code, r²SCAN single point with band energies (12 atoms, 81 k-points, bands at 4 k-points): 20 s on 4 vCPUs (AMD EPYC).", "Our DFT code, r²SCAN DFPT Γ-point phonons, permittivity and Born charges with their ground state (12 atoms, 80 k-points, 605-point k-mesh for the density and further k-points of its own for the field's response): 2.7 min on 16 vCPUs (AMD EPYC).", "pydefect, finite-size charge corrections, 9 runs: 2 to 5 s each on 4 vCPUs (AMD EPYC), summing to 33 s.", "Its runs, timed or not, include those on the perfect crystal, and any on an element, but not those behind its hull of competing phases."]}}